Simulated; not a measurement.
{"film": "amorphous In–Ga oxide (In:Ga = 2:1)", "defect": "one added H", "series": "Added H atoms in amorphous In–Ga oxide (In:Ga = 2:1), from site to site", "method": "Plane-wave PAW DFT in our DFT code, at the one k-point (¼, ¼, ¼) and at the film's own fixed lattice. r²SCAN found the structures, with the middle of a smooth cutoff at 330 eV in the searches and then at 540 eV. HSE06, DD-PBE0 and HISS are single points at those structures, at 510 eV. DD-PBE0 has 1/ε∞ = 0.259 of exact exchange, by the film's calculated ε∞, and HISS is a double range-separated hybrid. An even number of electrons was relaxed without spin, and then tested for a lower magnetic state in r²SCAN, but in the hybrids only at saddles with a narrow gap. \"HSE06, relaxed\" is no single point, but has each structure converged again in HSE06. At each charge DFT relaxed starting structures about the site, and for a full shell that stayed there a learned potential proposed more. The lowest form at the site was taken, which needn't be the lowest in the cell. Where hops were searched, it then settled, step by step, into any lower minimum that it reaches with its electrons kept, either over less than 0.2 eV or, if that minimum is no hop away, by a way no higher than its lowest hop. Values are for the settled form unless they say otherwise. H was searched throughout one sphere, of radius 3.5 Å about an O, so its forms lie at different places. At +1 it's a hydroxyl. At −1 it was searched as H⁻ on metal, and separately as a hydroxyl beside two electrons that metals trap within 4.2 Å of the H, and a level takes the lower of those in each method unless it says otherwise. That second search mostly began by drawing two metals together as the O between them made way. It had no learned potential, hops or settling, so how fast its form arises is unknown, and charge 0 wasn't started from it. A hop moves an O or H by over 1.5 Å to another site, or changes what an H is bonded to. It keeps any trapped electrons at every minimum and saddle on its way, and in r²SCAN has a barrier back of at least 0.15 eV. Its barrier is r²SCAN's highest saddle over the start, with no zero-point energy or correction for images. Where it has several, those within 0.1 eV of that one were tested too, and some lower ones, as where its prefactor is large. Its rate adds the waiting time over any of them that lengthens the wait by a quarter or more in some method. An untested one may still be the slowest. A rate is along that one way, and counts no time in any minimum but the start. A hop's end may fall further. A single hop may be undone, so these aren't the activation energies of diffusion. Climbing-image nudged elastic bands (NEBs) ran towards the likeliest neighbouring minima. A saddle was sought at each hump, and any that converged was relaxed down both sides, until saddles, or NEBs with no hump, joined the two ends, or a few rounds had run. The lowest hops found are given, with each sort of end in turn. Rates are from harmonic transition-state theory with quantum modes and no thermal expansion, times Skodje and Truhlar's tunnelling factor for a parabolic barrier. A prefactor is one saddle's rate divided by exp(−barrier/kT), so it includes the zero-point energy, which the barrier leaves out. Every method's rate has r²SCAN's prefactor, in which any other mode within 15 cm⁻¹ of zero counts as 15. The modes are the whole cell's, at the lower cutoff. Structures and charges are r²SCAN's. In, Ga and Zn count as bonded to O within 2.65, 2.35 and 2.5 Å, and to H within 2.45, 2.2 and 2.25. A bond to O is broken or made if it passes that by 0.15 Å on both sides. Coordinates are in Å from the O, the vacant site, the H or the middle of two H.", "film's_making": "The film is modelled by 8 cubic, periodic and stoichiometric cells of 180 atoms, with no surface and no hydrogen of their own. A learned potential cooled each from a melt, at 10 K/ps from 1,900 to 700 K, at no pressure. r²SCAN relaxed the cells to zero pressure, though a cube keeps a shear stress of about 1 GPa, and aged them: it put a vacancy (neutral, and +2) or a proton at each O, or a hydride beside each metal atom, relaxed, undid that and relaxed again, and kept any form that was over 0.04 eV lower with no O–O or metal–metal bond. A wider search can still find lower ones. A sputtered or ALD film isn't made so, and its structure may differ.", "known_errors": "At 34 sites r²SCAN's search was repeated with twice the effort and another seed. Of their 50 lowest barriers, 37 stayed within 0.05 eV. The rest moved by a median of 24%, and three several-fold, mostly as the defect began in another form. At the full cutoff and with opposite finite differences, 12 hops' r²SCAN prefactors moved by 0.08 of a decade (root mean square; 20%), but the harmonic approximation itself wasn't tested. Converged again in cells eight times as large, in r²SCAN at the lower cutoff, 61 barriers moved by 0.10 eV (root mean square; 12% of their mean), and most where the defect rearranges the film widely. Nine more had saddles whose filled level lay over r²SCAN's conduction edge or within 0.3 eV of it, and at least four of those ionised. Even with their electrons kept at the defect, the nine fell by 25% on average (17% in HSE06 at those structures), and two by over 75%. At the same structures, 31 r²SCAN barriers differed in VASP by 0.05 eV (root mean square; 6%). Against the RPA at the same structures, 36 barriers of defects with H were on average 12% lower in r²SCAN, and 7 to 8% in HSE06 and DD-PBE0, while HISS's scattered by 12%. For 24 of bare vacancies, the root mean square difference was 5% in HSE06 and DD-PBE0, 10% in r²SCAN and 14% in HISS. ", "lab_check": "We found no measurement of single hops in a film, or of H⁻'s, so only H⁺'s long-range diffusion was tested. For H⁺ in crystalline In₂O₃, HSE06's diffusivity at 450 °C was 6 times the measured one, within our bar of 30 times, but its activation energy was 44% (0.21 eV) too high, which misses our bar of 25%. In amorphous InGaZnO₄, HSE06's diffusivity (a geometric mean of eight cells) was off from four measured ones by a factor of 12 (from the logarithms' root mean square), within the bar of 30, being about 12 times too low at 100 °C and 19 times too high at 400. Its activation energy was 54% (0.44 eV) over the slope through those four, which misses the bar of 25%, and the other methods' were 46 to 68% over. The search was widened after the first comparison, in which HSE06 had a factor of 14 and 61%. The four are from one study, by way of a later paper's figure, of films rich in H whose ratio we took to be 1:1:1, and don't lie on one line: deuterium's slope up to 200 °C is 0.89 eV, and H's from 300 °C is 1.29. In crystalline ZnO, where we set no bar as measured slopes disagree, HSE06's diffusivity at 300 °C was about 85 times two measured ones, which traps may lower. Models of films' anneals and transistors' drift that were built on like calculations have missed their tests against measurements.", "cell": {"atoms": "In48 Ga24 O108", "side_Å": 13.15, "film's_density_g/cm³": 6.44}, "site": "cell 2, site 104, an O that was chosen at random, apart from its cell's others", "charges": [{"charge": "+1", "start": {"hydrogen_is": "a hydroxyl", "hydrogen": [{"nearest_O_Å": 0.994, "next_O_Å": 1.78, "between_those_O_Å": 2.77, "nearest_O's_metals": "Ga at 1.95 Å (5 O), Ga at 2.03 Å (6 O), In at 2.32 Å (5 O)", "Bader_charge_e": 0.62}]}, "search": "20 relaxations at neighbouring places, 25 NEBs and 32 saddles", "hops": [{"hop": "the proton moves to another O", "saddles_on_the_way": 1, "H_moves_Å": [1.57], "film's_change": {"furthest_move": "Ga by 0.77 Å", "move_over_0.5_Å": "1 Ga", "bonds_broken": "1 Ga–O", "bonds_made": "1 Ga–O"}, "saddle": {"its_unstable_mode_moves_most": "H", "hydrogen": [{"nearest_O_Å": 1.089, "next_O_Å": 1.44, "between_those_O_Å": 2.43, "nearest_O's_metals": "Ga at 1.91 Å (5 O), Ga at 2.11 Å (6 O), In at 2.27 Å (5 O)", "Bader_charge_e": 0.63}], "atoms_within_3.5_Å_of_the_moving_H_xyz": "H 0.00 0.00 0.00; O 0.54 0.60 -0.73; O 0.03 -0.78 1.21; Ga 1.88 0.88 0.61; O -2.32 0.05 -0.92; O -0.24 -2.01 -1.58; O 0.44 1.62 1.96; In 1.64 -1.09 -1.77; In -0.50 -2.69 0.57; Ga -0.53 0.08 2.78; In -1.21 2.56 0.88; O 2.94 -0.66 -0.11; Ga -1.74 -1.02 -2.32; O -2.28 0.96 1.93; Ga 1.15 2.11 -2.07; O 0.02 3.40 -0.72", "imaginary_wavenumber_cm⁻¹": 496}, "end": {"hydrogen_is": "a hydroxyl", "hydrogen": [{"nearest_O_Å": 0.978, "next_O_Å": 1.86, "between_those_O_Å": 2.74, "nearest_O's_metals": "Ga at 1.94 Å (6 O), In at 2.12 Å (6 O)", "Bader_charge_e": 0.6}]}, "end_over_the_start_eV": {"r²SCAN": 0.33, "HSE06": 0.3, "DD-PBE0": 0.3, "HISS": 0.33, "HSE06, relaxed": 0.31}, "barrier_eV": {"r²SCAN": 0.97, "HSE06": 1.0, "DD-PBE0": 1.02, "HISS": 1.14, "HSE06, relaxed": 1.02}, "barrier's_range_across_methods": {"eV": 0.17, "percent_of_their_mean": 16}, "zero-point_change_eV": -0.11, "rates": {"100 °C": {"prefactor_THz": 120.0, "log10_of_the_rate_per_second": {"r²SCAN": 1.0, "HSE06": 0.5, "DD-PBE0": 0.4, "HISS": -1.3, "HSE06, relaxed": 0.3}, "range_in_decades": 2.3, "H's_rate_over_D's": 2.7}, "250 °C": {"prefactor_THz": 52.0, "log10_of_the_rate_per_second": {"r²SCAN": 4.4, "HSE06": 4.0, "DD-PBE0": 3.9, "HISS": 2.7, "HSE06, relaxed": 3.9}, "range_in_decades": 1.6, "H's_rate_over_D's": 2.1}, "400 °C": {"prefactor_THz": 33.0, "log10_of_the_rate_per_second": {"r²SCAN": 6.2, "HSE06": 6.0, "DD-PBE0": 5.9, "HISS": 5.0, "HSE06, relaxed": 5.9}, "range_in_decades": 1.2, "H's_rate_over_D's": 1.8}}}, {"hop": "the proton moves to another O", "saddles_on_the_way": 1, "H_moves_Å": [3.14], "film's_change": {"furthest_move": "O by 0.43 Å"}, "saddle": {"its_unstable_mode_moves_most": "H", "hydrogen": [{"nearest_O_Å": 1.167, "next_O_Å": 1.28, "between_those_O_Å": 2.4, "nearest_O's_metals": "Ga at 1.90 Å (5 O), Ga at 2.10 Å (6 O), In at 2.28 Å (6 O)", "Bader_charge_e": 0.58}], "atoms_within_3.5_Å_of_the_moving_H_xyz": "H 0.00 0.00 0.00; O -0.92 -0.71 -0.11; O 0.87 0.88 -0.34; Ga -0.63 0.66 -1.67; Ga -0.23 -1.44 1.51; O 0.71 -0.80 -2.24; O 1.13 -0.38 2.21; Ga 2.29 -0.21 -1.13; O -1.82 1.83 -0.20; O 0.98 -2.52 0.46; In -0.25 -2.51 -1.34; In 1.93 1.49 1.53; O -1.56 -0.01 2.70; Ga -0.67 3.19 0.25; O 0.59 3.00 1.56; In -3.01 0.92 1.42; O 3.42 0.57 0.31", "imaginary_wavenumber_cm⁻¹": 651}, "end": {"hydrogen_is": "a hydroxyl", "hydrogen": [{"nearest_O_Å": 0.971, "next_O_Å": 1.99, "between_those_O_Å": 2.75, "nearest_O's_metals": "Ga at 2.03 Å (6 O), Ga at 2.08 Å (5 O), In at 2.34 Å (5 O)", "Bader_charge_e": 0.57}]}, "end_over_the_start_eV": {"r²SCAN": 0.68, "HSE06": 0.65, "DD-PBE0": 0.65, "HISS": 0.63, "HSE06, relaxed": 0.64}, "barrier_eV": {"r²SCAN": 1.15, "HSE06": 1.07, "DD-PBE0": 1.07, "HISS": 1.03, "HSE06, relaxed": 1.07}, "barrier's_range_across_methods": {"eV": 0.12, "percent_of_their_mean": 11}, "zero-point_change_eV": -0.07, "rates": {"100 °C": {"prefactor_THz": 22.0, "log10_of_the_rate_per_second": {"r²SCAN": -2.2, "HSE06": -1.1, "DD-PBE0": -1.2, "HISS": -0.6, "HSE06, relaxed": -1.1}, "range_in_decades": 1.6, "H's_rate_over_D's": 2.6}, "250 °C": {"prefactor_THz": 12.0, "log10_of_the_rate_per_second": {"r²SCAN": 2.0, "HSE06": 2.8, "DD-PBE0": 2.7, "HISS": 3.1, "HSE06, relaxed": 2.8}, "range_in_decades": 1.2, "H's_rate_over_D's": 2.1}, "400 °C": {"prefactor_THz": 8.5, "log10_of_the_rate_per_second": {"r²SCAN": 4.3, "HSE06": 4.9, "DD-PBE0": 4.9, "HISS": 5.2, "HSE06, relaxed": 4.9}, "range_in_decades": 0.9, "H's_rate_over_D's": 1.8}}}, {"hop": "the proton moves to another O", "saddles_on_the_way": 2, "H_moves_Å": [2.36], "film's_change": {"furthest_move": "In by 0.39 Å"}, "saddle": {"its_unstable_mode_moves_most": "H", "hydrogen": [{"nearest_O_Å": 1.225, "next_O_Å": 1.26, "between_those_O_Å": 2.43, "nearest_O's_metals": "Ga at 1.91 Å (5 O), In at 2.19 Å (6 O), In at 2.21 Å (6 O)", "Bader_charge_e": 0.59}], "atoms_within_3.5_Å_of_the_moving_H_xyz": "H 0.00 0.00 0.00; O -0.35 -0.38 -1.11; O -0.18 0.29 1.22; In -1.70 -1.20 0.43; In 0.78 2.23 0.59; O -0.80 2.50 -0.91; In -1.78 1.03 -1.97; O -2.81 0.60 0.12; Ga 1.36 -0.39 2.50; O 2.63 0.28 -1.18; Ga 0.26 -1.45 -2.57; O -0.47 -2.83 0.80; O 2.39 -1.39 1.24; O 2.23 1.17 1.74; In 1.53 -3.09 0.27; In -2.37 1.52 2.06", "imaginary_wavenumber_cm⁻¹": 1203}, "end": {"hydrogen_is": "a hydroxyl", "hydrogen": [{"nearest_O_Å": 0.983, "next_O_Å": 1.92, "between_those_O_Å": 2.77, "nearest_O's_metals": "Ga at 2.22 Å (6 O), In at 2.31 Å (6 O), In at 2.35 Å (6 O)", "Bader_charge_e": 0.56}]}, "end_over_the_start_eV": {"r²SCAN": 0.92, "HSE06": 0.89, "DD-PBE0": 0.9, "HISS": 0.9}, "barrier_eV": {"r²SCAN": 1.22, "HSE06": 1.26, "DD-PBE0": 1.28, "HISS": 1.39, "HSE06, relaxed": 1.27}, "barrier's_range_across_methods": {"eV": 0.17, "percent_of_their_mean": 13}, "zero-point_change_eV": -0.13, "rates": {"100 °C": {"prefactor_THz": 2600.0, "log10_of_the_rate_per_second": {"r²SCAN": -1.0, "HSE06": -1.6, "DD-PBE0": -1.8, "HISS": -3.3, "HSE06, relaxed": -1.7}, "range_in_decades": 2.3, "H's_rate_over_D's": 5.3}, "250 °C": {"prefactor_THz": 620.0, "log10_of_the_rate_per_second": {"r²SCAN": 3.1, "HSE06": 2.6, "DD-PBE0": 2.5, "HISS": 1.4, "HSE06, relaxed": 2.6}, "range_in_decades": 1.6, "H's_rate_over_D's": 3.1}, "400 °C": {"prefactor_THz": 320.0, "log10_of_the_rate_per_second": {"r²SCAN": 5.4, "HSE06": 5.1, "DD-PBE0": 4.9, "HISS": 4.1, "HSE06, relaxed": 5.0}, "range_in_decades": 1.3, "H's_rate_over_D's": 2.4}}, "notes": ["At the end, relaxing in HSE06 led to another structure, with a move of 1.4 Å, so that has no value."]}]}, {"charge": "−1", "start": {"hydrogen_is": "H on metal", "hydrogen": [{"nearest_O_Å": 2.539, "its_metals": "In at 1.85 Å (5 O)", "Bader_charge_e": -0.46}]}, "search": "22 relaxations at neighbouring places, 15 NEBs and 18 saddles", "ionising": "It can give electrons to the conduction band, as it becomes a hydroxyl. In r²SCAN the lowest such way found has its top 0.81 eV over the start. That is only an upper bound, and has no rate, since the band lies well over its true edge at this k-point. That way is lower than any hop that was found at this charge, so in r²SCAN it would probably ionise first.", "hops": [{"hop": "H moves among the metals", "saddles_on_the_way": 1, "H_moves_Å": [3.65], "film's_change": {"furthest_move": "O by 0.88 Å", "move_over_0.5_Å": "1 O and 1 In", "bonds_broken": "2 In–O and 1 Ga–O", "bonds_made": "2 In–O"}, "saddle": {"its_unstable_mode_moves_most": "H", "hydrogen": [{"nearest_O_Å": 2.151, "its_metals": "In at 1.77 Å (4 O), In at 2.27 Å (5 O)", "Bader_charge_e": -0.37}], "atoms_within_3.5_Å_of_the_moving_H_xyz": "H 0.00 0.00 0.00; In -0.60 0.11 1.66; O -1.19 -1.05 -1.45; In 2.02 -0.09 -1.03; O 1.62 0.17 1.65; O 0.57 1.24 -1.95; Ga -0.20 -2.52 -0.84; O -0.22 -2.56 1.05; Ga -0.91 0.33 -2.66; O -0.93 2.19 1.53; O 1.32 -1.89 -1.76; O -2.59 -0.80 1.48; In 2.19 2.13 1.32; In -3.07 -1.16 -0.57", "imaginary_wavenumber_cm⁻¹": 56}, "end": {"hydrogen_is": "H on metal", "hydrogen": [{"nearest_O_Å": 2.366, "its_metals": "In at 1.81 Å (5 O), In at 2.08 Å (5 O)", "Bader_charge_e": -0.43}]}, "end_over_the_start_eV": {"r²SCAN": 0.62, "HSE06": 0.56, "DD-PBE0": 0.56, "HISS": 0.49, "HSE06, relaxed": 0.57}, "barrier_eV": {"r²SCAN": 0.89, "HSE06": 0.77, "DD-PBE0": 0.77, "HISS": 0.64, "HSE06, relaxed": 0.76}, "barrier's_range_across_methods": {"eV": 0.24, "percent_of_their_mean": 32}, "zero-point_change_eV": 0.04, "rates": {"100 °C": {"prefactor_THz": 6.3, "log10_of_the_rate_per_second": {"r²SCAN": 0.8, "HSE06": 2.4, "DD-PBE0": 2.5, "HISS": 4.1, "HSE06, relaxed": 2.6}, "range_in_decades": 3.3, "H's_rate_over_D's": 0.9}, "250 °C": {"prefactor_THz": 8.9, "log10_of_the_rate_per_second": {"r²SCAN": 4.4, "HSE06": 5.5, "DD-PBE0": 5.6, "HISS": 6.7, "HSE06, relaxed": 5.7}, "range_in_decades": 2.4, "H's_rate_over_D's": 0.9}, "400 °C": {"prefactor_THz": 10.0, "log10_of_the_rate_per_second": {"r²SCAN": 6.4, "HSE06": 7.3, "DD-PBE0": 7.3, "HISS": 8.2, "HSE06, relaxed": 7.4}, "range_in_decades": 1.8, "H's_rate_over_D's": 1.0}}}, {"hop": "H moves among the metals", "saddles_on_the_way": 2, "H_moves_Å": [4.03], "film's_change": {"furthest_move": "O by 0.77 Å", "move_over_0.5_Å": "1 O", "bonds_broken": "3 In–O", "bonds_made": "2 In–O"}, "saddle": {"its_unstable_mode_moves_most": "H", "hydrogen": [{"nearest_O_Å": 2.374, "its_metals": "Ga at 1.71 Å (4 O), In at 2.30 Å (5 O)", "Bader_charge_e": -0.5}], "atoms_within_3.5_Å_of_the_moving_H_xyz": "H 0.00 0.00 0.00; Ga -1.30 -0.45 -1.02; In 2.13 -0.85 -0.03; O 1.88 1.43 -0.21; O -0.72 -2.18 -0.68; O -0.65 0.75 -2.23; O -1.05 1.32 1.83; In 0.17 2.47 0.63; O 1.33 -1.27 1.82; O -2.86 0.16 -0.22; In 1.38 1.25 -2.32; O 2.04 -0.90 -2.19; In 0.38 0.23 3.10; In -0.01 -2.92 1.19", "imaginary_wavenumber_cm⁻¹": 109}, "end": {"hydrogen_is": "H on metal", "hydrogen": [{"nearest_O_Å": 2.237, "its_metals": "In at 1.79 Å (4 O), In at 2.08 Å (5 O), In at 2.37 Å (6 O)", "Bader_charge_e": -0.45}]}, "end_over_the_start_eV": {"r²SCAN": 0.71, "HSE06": 0.67, "DD-PBE0": 0.68, "HISS": 0.73, "HSE06, relaxed": 0.69}, "barrier_eV": {"r²SCAN": 1.02, "HSE06": 1.02, "DD-PBE0": 1.03, "HISS": 1.12, "HSE06, relaxed": 1.04}, "barrier's_range_across_methods": {"eV": 0.1, "percent_of_their_mean": 10}, "zero-point_change_eV": -0.02, "rates": {"100 °C": {"prefactor_THz": 20.0, "log10_of_the_rate_per_second": {"r²SCAN": -0.4, "HSE06": -0.5, "DD-PBE0": -0.6, "HISS": -1.8, "HSE06, relaxed": -0.8}, "range_in_decades": 1.4, "H's_rate_over_D's": 0.9}, "250 °C": {"prefactor_THz": 21.0, "log10_of_the_rate_per_second": {"r²SCAN": 3.5, "HSE06": 3.5, "DD-PBE0": 3.4, "HISS": 2.6, "HSE06, relaxed": 3.3}, "range_in_decades": 1.0, "H's_rate_over_D's": 1.0}, "400 °C": {"prefactor_THz": 22.0, "log10_of_the_rate_per_second": {"r²SCAN": 5.7, "HSE06": 5.7, "DD-PBE0": 5.6, "HISS": 5.0, "HSE06, relaxed": 5.5}, "range_in_decades": 0.8, "H's_rate_over_D's": 1.0}}}]}], "note_on_the_runs": "A run of rough relaxations has up to four, with the time of all and the steps of the longest.", "run_times": ["rough r²SCAN relaxations of a search, in our DFT code, 11 runs (181 atoms): 248 to 1,076 s each on 4 vCPUs (AMD EPYC, Intel Xeon).", "rough r²SCAN bands, with their saddles and descents, in our DFT code, 38 runs (181 atoms): 213 to 4,669 s each on 8 vCPUs (AMD EPYC, Intel Xeon).", "rough r²SCAN bands, with their saddles and descents, in our DFT code, 2 runs (181 atoms): 1,133 to 2,541 s each on 4 vCPUs (AMD EPYC).", "r²SCAN saddle search and single point, in our DFT code, 6 runs (181 atoms): 276 to 1,024 s each on 8 vCPUs (Intel Xeon).", "single points in HSE06, DD-PBE0, HISS, with the search for lower states, in our DFT code, 10 runs (181 atoms): 43 to 64 s each on one H100.", "HSE06 saddle search and single point, in our DFT code, 5 runs (181 atoms): 34 to 78 s each on one H100.", "r²SCAN relaxation and single point, in our DFT code, 5 runs (181 atoms): 227 to 591 s each on 8 vCPUs (AMD EPYC, Intel Xeon).", "HSE06 relaxation and single point, in our DFT code, 5 runs (181 atoms): 25 to 36 s each on one H100.", "the whole cell's rough r²SCAN force constants, by finite differences, in our DFT code, 2 runs (181 atoms): 15,440 to 20,666 s each on 4 vCPUs (AMD EPYC).", "the whole cell's rough r²SCAN force constants, by finite differences, in our DFT code, 5 runs (181 atoms): 221 to 257 s each on one H100."]}